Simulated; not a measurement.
{"property": "core-level binding energies and their shifts (XPS)", "surface": "hydroxylated monoclinic HfO₂(-111), with 2.3 terminal OH, 2.3 bridging OH and 2.3 H₂O per nm²", "species": "HBr (hydrogen bromide), after a reaction on the surface. It is split into Br (bonded to the surface's Hf) and H (bonded to the surface's O). Within the adsorbate 1 Br–H bond opened. Within the slab 1 O–H bond opened and 1 O–H bond formed.", "structure_from": "r²SCAN+rVV10 in our DFT code relaxed it, after a search with a learned potential. That search was for the whole adsorbate and met this product on the way, so other products may lie lower, and the barrier to it wasn't calculated. In that functional it lies at -1.70 eV from the clean slab and the free adsorbate.", "series": ["Core levels of the products of the adsorption of the hydrides of Ge, As, Se and Br on hydroxylated monoclinic HfO₂(-111), with 2.3 terminal OH, 2.3 bridging OH and 2.3 H₂O per nm², changing the element", "Core levels of the products of the adsorption of the hydrogen halides on hydroxylated monoclinic HfO₂(-111), with 2.3 terminal OH, 2.3 bridging OH and 2.3 H₂O per nm², changing the halogen", "Core levels of the products of the adsorption of HBr on monoclinic HfO₂(-111), changing how the surface is ended"], "slab": "The slab was cut from the bulk crystal, with 3 trilayers, of which the lowest is held. Water was partly split on it, at places that were sought with the learned potential PET-MAD and ranked in r²SCAN+rVV10. Its back has the same ending, which is held too. Here its cell has 25 H, 84 O, 36 Hf and Br in all, on 1.31 nm², which makes 0.76 of the added species per nm².", "definition": "A binding energy is the energy that takes one electron out of that atom's core shell, with the other electrons relaxed and the nuclei held, as in the main line of an X-ray photoelectron spectrum (XPS). It counts from the clean face's vacuum level, with the substrate's own lines held where they are on the clean face, as spectra are aligned in practice. A measured spectrum counts from the sample's Fermi level, and so lies several eV lower, so it's the distances between the lines here, the substrate's included, that compare with one. A shift is this line less the other, so that a positive one is a higher binding energy. Its initial-state part is the change in the depth of the shell's Kohn–Sham level without a hole, and its final-state part is the rest, which is negative where the hole is better screened. Satellites, multiplets and vibrations are left out.", "method": "Plane-wave PAW DFT in VASP 6.6.1, in r²SCAN, HSE06 and PBEsol, all on that one structure, with a cutoff of 450 eV, real-space projectors, Gaussian smearing of 0.05 eV, the Γ point, and the Coulomb kernel cut off across the vacuum. The PAW files are H, O, Hf_sv_GW and Br_GW. Each energy is the difference of two self-consistent total energies, with and without the hole (ΔSCF). The hole is spherical and has no spin, and the rest of the core is frozen. The runs have no spin. The electron leaves the slab. Our own classical correction turns the thin slab, with a hole in every cell, into a thick solid with one hole. It treats the hole as a charge in a layered dielectric (after Komsa and Pasquarello, Phys. Rev. Lett. 110, 095505, 2013), whose permittivity is the slab's own answer to a field in r²SCAN. With a hole the bands' fillings are held, with few or no empty bands, so VASP's warnings of too few bands and of their order are expected. The energy is minimised until a step gains under 3 meV, or for at most 16 steps (twice, if those still gain over 30), in PBEsol from the ground state's orbitals, and then in each other functional from the last one's. That aims at the state which grows out of the ground state, though where the hole pulls an empty level down, electrons can drift into it. Charges are Bader's, from critic2, and count the hole's own. They're only a rough guide to a shift, since a hole makes its atom's basin swell, and the border between two atoms of one element moves easily. So a species' gain of Bader electrons overstates what the hole draws from the slab, most of all where its atom is bonded to the surface. A bond here is a distance within about 0.4 Å of the sum of two covalent radii.", "scale": "The calculation gives only differences, so each functional is made to match one measured line of each element, which no shift depends on: Br 3d5/2 at 77.36 eV in HBr gas (as given by Beach, 1985); Hf 4f7/2 at 14.2 eV from the Fermi level in hafnium (as given by the X-Ray Data Booklet), with HSE06 made to match r²SCAN on HfCl4 gas instead; O 1s at 539.9 eV in H2O gas (as given by Ozaki et al., 2016). ", "known_errors": "Our lab check was on OH, water and small molecules on oxides, half of them on TiO₂. r²SCAN missed 14 measured shifts between two lines of one element in one sample by 0.30 eV on average, or 11% of their mean size (HSE06 by 0.31 eV and PBEsol by 0.29 eV), and by 1.1 at most, and had the right sign in 14 of the 14 of 0.2 eV or more. It missed 4 distances between lines of unlike elements by 0.34 eV on average, or 0.16% (HSE06 by 0.26 eV and PBEsol by 0.53 eV), and by 0.5 at most. That met our own marks. It had no case like this one, with such a species on this sort of substrate, so these values' errors may be larger. A transition metal's own line in a compound is less sure: r²SCAN missed 6 measured shifts of Ti, Cr, Fe and Co between gases by 0.45 eV on average, or 18% (HSE06 by 0.30 eV). The scale of Hf is set in a metallic crystal, and carries over to other materials less well. On such scales r²SCAN's binding energies of gases were off from measurements by -0.1 to +0.1 eV for Sn, -1.2 to -0.3 eV for Ti, -1.1 to -0.3 eV for Cr, +0.3 to +0.4 eV for Fe and +0.2 to +0.9 eV for Co (at most 0.3%), and no other element was tested. A distance between such a line and another element's has that error too, and shifts between like compounds should be surer. On the molecules by which we chose the PAW files, r²SCAN's shifts differed on average from those of all-electron PySCF, whose whole core relaxes, by 0.08 eV for Br (3%; 4 molecules; 0.01 eV in the final-state part alone), 0.04 eV for Hf (2%; 3 molecules; 0.25 eV in the final-state part alone) and 0.03 eV for O (2%; 8 molecules; 0.05 eV in the final-state part alone). In tests on a few insulators and semiconductors, a line moved by 0.03 eV on average and 0.16 at most with the holes twice as far apart, at the same coverage (21 holes, in PBEsol); by 0.03 eV on average and 0.10 at most with a thicker slab (9 holes, in PBEsol); by 0.01 eV on average and 0.08 at most with a finer k-mesh (15 holes, in PBEsol); by 0.03 eV on average and 0.13 at most with a cutoff of 600 eV and exact projectors (9 holes, in r²SCAN). Between our thin slabs of one compound, the distance of the substrate's own lines from each other varies by up to about 0.4 eV (0.7 in SrTiO₃). No shift of a surface species from a free molecule was checked against measurements, and such a one also has the error of the face's vacuum level. The lines are for this coverage, and include the field of the species in the other cells. In three PBEsol tests outside metals, a quarter of the coverage moved a line by 0.14 to 0.37 eV, or 14 to 27% of the species' change to the vacuum level. A line also depends on its structure: bonds 0.02 Å shorter moved one molecule's Hf 4f by 0.22 eV.", "substrate": {"about": "Its own lines are of a hole on one atom near the clean slab's middle, which is only 5 Å under its outermost atoms, moved by their initial-state shifts to the mean of that element's atoms there.", "binding_energy_eV": {"Hf 4f7/2": {"r²SCAN": 20.85, "HSE06": 20.83, "PBEsol": 20.5}, "O 1s": {"r²SCAN": 534.74, "HSE06": 534.72, "PBEsol": 534.89}}, "standard_deviation_of_those_atoms'_levels_in_r²SCAN_eV": {"Hf": 0.04, "O": 0.27}, "electronic_permittivity_in_the_slab's_middle_in_r²SCAN": 4.5, "change_of_the_vacuum_level_from_the_clean_face's_in_r²SCAN_eV": 0.23}, "lines": [{"line": "Br 3d5/2", "atom": "Br1", "which_is": "Br, bonded to Hf of the surface", "atoms_like_it_with_itself": 1, "bond_lengths_ang": {"surface Hf": [2.79]}, "hydrogen_bonds": ["accepted from O, 2.66 Å from the H", "accepted from O, 2.45 Å from the H"], "height_over_the_clean_face's_outermost_heavy_atom_ang": 0.8, "binding_energy_eV": {"r²SCAN": 73.3, "HSE06": 73.3, "PBEsol": 73.38}, "shifts": [{"from": "free HBr's Br bonded to H", "eV": {"r²SCAN": -4.06, "HSE06": -4.06, "PBEsol": -3.98}, "initial-state_part_in_r²SCAN_eV": -1.76, "final-state_part_in_r²SCAN_eV": -2.3}], "in_r²SCAN": {"bader_charge_without_and_with_the_hole_e": [-0.71, 0.05], "species'_gain_of_bader_electrons_with_the_hole": 0.23, "correction_for_the_hole's_images_already_included_eV": 2.68}}, {"line": "Hf 4f7/2", "atom": "Hf2", "which_is": "surface Hf bonded to 6 O, and to Br of the species", "atoms_like_it_with_itself": 1, "bond_lengths_ang": {"O": [2.07, 2.07, 2.13, 2.17, 2.18, 2.25], "species Br": [2.79]}, "height_over_the_clean_face's_outermost_heavy_atom_ang": -1.9, "binding_energy_eV": {"r²SCAN": 21.02, "HSE06": 21.01, "PBEsol": 20.66}, "shifts": [{"from": "the substrate's own line", "eV": {"r²SCAN": 0.17, "HSE06": 0.18, "PBEsol": 0.16}, "initial-state_part_in_r²SCAN_eV": 0.15, "final-state_part_in_r²SCAN_eV": 0.02}], "in_r²SCAN": {"bader_charge_without_and_with_the_hole_e": [2.63, 2.73], "correction_for_the_hole's_images_already_included_eV": 2.38}}, {"line": "O 1s", "atom": "O3", "which_is": "surface O bonded to 2 H and Hf", "atoms_like_it_with_itself": 1, "bond_lengths_ang": {"H": [0.97, 1.0], "Hf": [2.29]}, "hydrogen_bonds": ["donated to O, 1.70 Å from the H"], "height_over_the_clean_face's_outermost_heavy_atom_ang": -0.3, "binding_energy_eV": {"r²SCAN": 538.42, "HSE06": 538.44, "PBEsol": 538.29}, "shifts": [{"from": "the substrate's own line", "eV": {"r²SCAN": 3.68, "HSE06": 3.71, "PBEsol": 3.4}, "initial-state_part_in_r²SCAN_eV": 1.94, "final-state_part_in_r²SCAN_eV": 1.74}], "in_r²SCAN": {"bader_charge_without_and_with_the_hole_e": [-1.35, -0.94], "correction_for_the_hole's_images_already_included_eV": 2.51}}], "agreement_of_the_functionals": {"shifts_whose_sign_they_agree_on": 3, "shifts_whose_sign_they_disagree_on": 0, "their_mean_span": "0.14 eV, or 5% of the shifts' mean size"}, "clean_face's_top_atoms'_binding_energies_in_r²SCAN_eV": ["O bonded to 2 H and Hf, 0.0 Å deep: 537.98", "Hf bonded to 6 O, 2.1 Å deep: 21.13", "O bonded to H and Hf, 0.3 Å deep: 535.97", "O bonded to H and 2 Hf, 1.0 Å deep: 536.33", "Hf bonded to 7 O, 2.6 Å deep: 21.05", "O bonded to 3 Hf, 1.7 Å deep: 534.41", "O bonded to 4 Hf, 3.0 Å deep: 535.10", "O bonded to 3 Hf, 2.3 Å deep: 534.28"], "structure": {"about": "In Å, with z along the outward normal. The atoms with lines are numbered, and the rest of the species and the slab's nearest atoms follow.", "cell_ang": [[11.87, 0.0, 0.0], [-4.945, 11.033, 0.0], [0.0, 0.0, 22.0]], "atoms": ["Br1 0.00 0.00 0.00", "Hf2 0.42 0.00 -2.75", "O3 3.51 1.42 -1.09", "H 4.39 1.20 -0.76", "H 3.00 0.56 -1.19", "O 1.50 -0.87 -4.30", "O 1.75 1.56 -3.01", "O -1.30 0.03 -4.00", "O -0.49 -1.96 -2.58", "O -0.67 1.86 -2.42", "O 2.29 -0.84 -1.81", "Hf 3.71 2.12 -3.26", "H 0.62 2.33 -0.41", "H 1.82 3.33 -0.45", "O 5.71 1.80 -2.49", "H -2.10 -1.52 -0.59", "H 2.08 -1.34 -1.02", "O 4.18 0.14 -3.81", "O 0.90 3.22 -0.72", "O 2.66 3.94 -2.91", "H 0.60 -3.27 -0.35", "Hf -2.53 -1.56 -3.19", "Hf 0.60 3.41 -3.00", "Hf 3.23 -1.84 -3.49", "Hf -2.41 1.87 -3.48", "O -2.86 -1.71 -1.15"]}, "run_times": ["the ground state of a slab in VASP, in PBEsol and then r²SCAN and then HSE06, with its answer to a field (146 atoms): 5,092 s on 16 vCPUs (AMD EPYC).", "a core hole of a slab in VASP, in PBEsol and then r²SCAN and then HSE06, 3 runs (146 atoms): 2,229 to 2,365 s each on 16 vCPUs (AMD EPYC, Intel Xeon)."]}